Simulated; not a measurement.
{"formula": "SrIn2Se4", "space_group": "Fddd", "property": "point defect", "of": {"defect": "Mg on In's site", "site": ["In", "32h", 0.0883, 0.0001, 0.9458]}, "method": {"name": "HSE06 supercell at one k-point, with the atoms held where r²SCAN+rVV10 left them after a search in PBEsol, and corrected for its size", "program": "VASP 6.6.1, with our DFT code for the band gap and the permittivities, and pydefect 0.10.1 for the correction", "known_error": "Only two deep acceptors' levels were checked, which were 0.06 and 0.13 eV deeper than measured; it binds localised holes less deeply than our study in r²SCAN, by up to 2 eV in the widest gaps."}, "notes": ["Only the nearest neighbours are listed, so longer bonds may be left out.", "The remaining notes are on the crystal's structure and ground state.", "The gap in r²SCAN+rVV10 is typically 20 to 30% too narrow, by our tests."], "caution": "Some of these results are doubtful; see the notes after them.", "values": {"host_band_gap_eV": 2.55, "stable_charges": [0, -1], "further_charges_may_be_stable": true, "transition_levels": [{"charges": "0/-1", "above_valence_band_eV": null, "below_conduction_band_eV": null}]}, "structure": {"origin_choice": 2, "cell": {"a": 13.551, "b": 21.907, "c": 21.977}, "sites": [["Sr", "8a", 0.125, 0.125, 0.125], ["Sr", "8b", 0.125, 0.125, 0.625], ["Sr", "16f", 0.125, 0.3722, 0.125], ["In", "32h", 0.0883, 0.0001, 0.9458], ["In", "32h", 0.1248, 0.2506, 0.4888], ["Se", "32h", 0.0014, 0.0901, 0.4999], ["Se", "32h", 0.0012, 0.3409, 0.2498], ["Se", "32h", 0.0094, 0.0014, 0.1577], ["Se", "32h", 0.0178, 0.2514, 0.5889]], "relaxed_in": "r²SCAN+rVV10", "starting_structure": "a calculated one from the Materials Project"}, "ground_state": {"method": "r²SCAN+rVV10", "program": "our DFT code", "energy_above_hull_meV_per_atom": 0, "magnetic_order": "none"}, "notes_on_the_results": {"notes": ["Charges from +1 to −1 were calculated, in a supercell of 56 atoms whose images lie 12.9 Å apart. There, at one mean-value k-point, away from Γ, VASP relaxed nine defect structures with PBEsol, and then, with r²SCAN+rVV10, the best at each charge that the defect held. A relaxation stops, often at its first step in the second functional, once it is predicted to gain under 4 meV more in the first or 8 meV in the second, and that gain is counted. One that runs out of steps may have up to 50 meV left. The size correction (after Kumagai and Oba) uses a static permittivity of 8.7 to 11.7 by axis. Of two sites it is on the one that is lowest at a charge of −1, by 0.06 eV in PBEsol. Its other charges were started only there, and on another site its levels may differ.", "VASP then ran HSE06 on two of the defect's structures and on the perfect cell, with the atoms held. Those are the states that were stable in r²SCAN or might become so, and the hybrid hasn't tested any other charge. The valence-band top is the perfect cell's highest level, moved by r²SCAN's step from its k-point to the true top, and the gap of 2.6 eV is HSE06's by our DFT code.", "As the Fermi level rises through the gap, the defect's charge goes from 0 to −1. (0/−1) isn't settled: at a charge of 0, the study in r²SCAN, with self-interaction taken out, traps its hole, and the hybrid binds it less than that study does, and by under 0.6 eV if at all, on a structure from that study. It isn't known whether the defect can turn positive.", "Counting from the valence-band top, the study from r²SCAN+rVV10's energies, in the same gap, has (0/−1) at 0.51 eV. That study's energy at a charge of 0 isn't plain r²SCAN's, whose self-interaction tends to spread a carrier. The trapped hole's energy is taken from its orbital, as calculated in the same structure without that carrier.", "At a charge of −1, it has 4 Se at 2.53 to 2.60 Å, where In had 4 Se at 2.55 to 2.63 Å.", "With self-interaction taken out, the study in r²SCAN traps a hole 0.51 eV from the valence-band top, at a charge of 0. Methods can differ by half an eV or more on such a carrier, even on one structure.", "These further numbers aren't settled. A state at a charge of 0 isn't counted, since a carrier is bound less than in r²SCAN with its self-interaction taken out. If it is counted, then by HSE06's own states, at 0 and −1, (0/−1) lies 0.25 eV above the valence-band top. The energy of so spread a hole depends on the cell. At its one k-point, the perfect crystal's highest filled level lies 0.06 eV below the valence-band top, and the hole gains up to 0.08 eV by exchange with itself.", "No starting structure put a second hole into the first one's distortion, so a state with two may lie lower than any here, which would deepen its level or add one.", "HSE06 often makes so wide a gap too narrow, by a few tenths of an eV or, in the widest, by over 2 eV, so levels may lie further from one edge or both than is given, and one just inside the true gap may be missed."]}, "run_times": {"this_property": ["Our DFT code, r²SCAN single point, 2 runs (56 atoms): 53 s (2×2×2 k-mesh) and 74 s (3×3×3 k-mesh) on 4 vCPUs (Intel Xeon 6975P-C).", "Our DFT code, r²SCAN single point with band energies, 3 runs (56 atoms): from 82 s (3×3×3 k-mesh, bands at 4 k-points) to 6.0 min (2×2×2 k-mesh, bands at 12 k-points) on 4 vCPUs, summing to 11 min.", "Our DFT code, HSE06 single point with band energies (56 atoms, 4 k-points, bands at 2 k-points): 10 min on 32 vCPUs (AMD EPYC).", "Our DFT code, r²SCAN DFPT Γ-point phonons, permittivity and Born charges with their ground state (56 atoms, 16 k-points, further k-points of its own for the field's response): 14 min on 16 vCPUs (AMD EPYC).", "pydefect, finite-size charge corrections, 15 runs: 2 to 3 s each on 4 vCPUs (Intel Xeon), summing to 31 s.", "Its runs, timed or not, include those on the perfect crystal, and the semilocal search for the defect's structures."]}}